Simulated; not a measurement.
{"formula": "Mn3(SeO3)3·H2O", "space_group": "P-1", "property": "orbital make-up of the electronic states", "method": {"name": "r²SCAN+U (U = 1.7 eV on Mn), with Löwdin's projections of the states", "program": "our DFT code", "known_error": "In our tests on eleven compounds of Cr to Ni, VASP's U, which acts on other orbitals than our DFT code's, gave the d states 1 to 9 points more of the valence edge, in one made the lowest empty state another band's, and moved the d states' centre up by up to 0.4 eV and the anion's p down by up to 0.6 in the five where those were compared, while another choice of orbitals often changes a share by 10 to 60% of itself."}, "notes": ["Our DFT code projects the states on free atoms' orbitals, made orthogonal by Löwdin's method, and our own script averages over energy, so counts and shares are approximate.", "A shell's centre is the mean energy of the middle 80% of its filled states, over all its element's atoms, and its marks are the means around their 10% and 90% points. Its count includes its share of the bonds, so a formally empty shell has one too.", "What a shell has below the lowest energy that is counted, as in the 2s bands of N, O and F, is left out, so its count can be short.", "Energies are from the valence-band top, and states are counted down to −12 eV. A shell may have gaps between its marks, so its centre is a mean and needn't be a level. Weight in a distant band can pull a mark far out, and the centre too.", "The U lowers the filled states of the shell that it acts on and raises the empty ones, so these figures depend on its size.", "The shares of the highest filled and the lowest empty state are means over any states that are degenerate with them. Those within 0.3 eV can differ, since a flatter band nearby can outweigh that state.", "The rest of the states lies in shells that aren't named, such as most elements' outer s, or in no orbital, as between the atoms. Most metals' empty p shells aren't projected on, so their neighbours' counts and shares take in part of that weight.", "These states are calculated without spin–orbit coupling, which would split Se 4p.", "The remaining notes are on the crystal's structure and ground state.", "In our tests on oxides of divalent Mn or Ni, the gap in r²SCAN with a U was mostly too narrow, by up to 1.8 eV.", "r²SCAN+U can choose the wrong magnetic order, or give one to a crystal that really has none."], "structure": {"cell": {"a": 8.317, "b": 8.334, "c": 9.012, "alpha": 65.57, "beta": 68.66, "gamma": 68}, "sites": [["Mn", "1a", 0, 0, 0], ["Mn", "1h", 0.5, 0.5, 0.5], ["Mn", "2i", 0.0358, 0.6569, 0.7984], ["Mn", "2i", 0.1705, 0.304, 0.578], ["H", "2i", 0.1364, 0.9687, 0.2959], ["H", "2i", 0.1946, 0.0465, 0.396], ["Se", "2i", 0.2115, 0.5744, 0.2182], ["Se", "2i", 0.3312, 0.8367, 0.6891], ["Se", "2i", 0.3364, 0.2184, 0.8984], ["O", "2i", 0.0574, 0.4449, 0.3353], ["O", "2i", 0.0662, 0.7767, 0.2387], ["O", "2i", 0.1457, 0.8185, 0.8559], ["O", "2i", 0.1525, 0.0779, 0.2959], ["O", "2i", 0.1551, 0.3856, 0.9584], ["O", "2i", 0.2518, 0.0457, 0.946], ["O", "2i", 0.2675, 0.0474, 0.5513], ["O", "2i", 0.2939, 0.7028, 0.6097], ["O", "2i", 0.3195, 0.497, 0.3717], ["O", "2i", 0.3579, 0.3053, 0.6844]], "relaxed_in": "r²SCAN+U (U = 1.7 eV on Mn)", "starting_structure": "a measured one from the Crystallography Open Database"}, "values": {"filled_shells": {"Mn 3d": {"electrons_per_atom": 5.1, "centre_eV": -2.68, "lower_mark_eV": -5.1, "upper_mark_eV": -0.8}, "H 1s": {"electrons_per_atom": 0.3, "centre_eV": -8.49, "lower_mark_eV": -9.0, "upper_mark_eV": -5.2}, "Se 4p": {"electrons_per_atom": 2.1, "centre_eV": -6.12, "lower_mark_eV": -7.4, "upper_mark_eV": -2.5}, "O 2p": {"electrons_per_atom": 4.9, "centre_eV": -4.26, "lower_mark_eV": -7.4, "upper_mark_eV": -1.9}}, "shares_within_0.3_eV_of_the_valence_band_top_percent": {"Mn 3d": 53, "O 2p": 36, "Se 4p": 4, "the rest": 6}, "shares_within_0.3_eV_of_the_conduction_band_bottom_percent": {"Se 4p": 50, "O 2p": 24, "Mn 3d": 8, "the rest": 18}, "shares_of_the_highest_filled_state_percent": {"Mn 3d": 53, "O 2p": 39, "Se 4p": 2, "the rest": 5}, "shares_of_the_lowest_empty_state_percent": {"Se 4p": 49, "O 2p": 23, "Mn 3d": 9, "the rest": 20}}, "ground_state": {"method": "r²SCAN+U", "program": "our DFT code", "energy_above_hull_meV_per_atom": 0, "magnetic_order": "antiferromagnetic"}, "run_times": {"this_property": ["Our DFT code, r²SCAN+U single point with density of states (72 atoms, 3×3×3 k-mesh, 210-point k-mesh for the density of states, spin-polarised): 11 min on 16 vCPUs (AMD EPYC)."]}}